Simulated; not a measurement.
{"formula": "FeC3O3Se", "space_group": "P-1", "property": "magnetic ground state among collinear orders", "method": {"name": "r²SCAN+rVV10", "program": "dft", "known_error": "On insulators without a U in our tests, it told rightly whether a magnet has a net moment or is an antiferromagnet in 124 of 135, missed measured ordered moments by 0.4 μB on average, and gave an order to 9 of 22 that really have none. Its competing phases and elements may have used any of our builds. Put on one zero, their energies agreed within 0.13 meV per atom in nine of ten, but about one magnetic run in fifty ended in another state."}, "notes": ["In a crystal of molecules, the gap in r²SCAN+rVV10 was typically 35 to 45% narrower than by G₀W₀ in our tests."], "values": {"magnetic_order": "none", "kind_of_order_is_decided_in_this_method": true, "net_moment_μB_per_formula_unit": 0.0}, "structure": {"cell": {"a": 6.408, "b": 7.492, "c": 11.626, "alpha": 85.58, "beta": 74.52, "gamma": 77.53}, "sites": [["Fe", "2i", 0.135, 0.0032, 0.2306], ["Fe", "2i", 0.2942, 0.668, 0.2719], ["C", "2i", 0.0456, 0.5927, 0.3325], ["C", "2i", 0.092, 0.21, 0.1488], ["C", "2i", 0.1379, 0.0201, 0.7046], ["C", "2i", 0.163, 0.0979, 0.3575], ["C", "2i", 0.3453, 0.7009, 0.4096], ["C", "2i", 0.467, 0.4518, 0.2388], ["O", "2i", 0.0607, 0.3482, 0.0995], ["O", "2i", 0.116, 0.4591, 0.6313], ["O", "2i", 0.1775, 0.1634, 0.4403], ["O", "2i", 0.3157, 0.0388, 0.6625], ["O", "2i", 0.3782, 0.7223, 0.4991], ["O", "2i", 0.4249, 0.691, 0.7825], ["Se", "2i", 0.2347, 0.774, 0.0828], ["Se", "2i", 0.5059, 0.8634, 0.147]], "relaxed_in": "r²SCAN+rVV10", "starting_structure": "a measured one from the Crystallography Open Database"}, "ground_state": {"method": "r²SCAN+rVV10", "program": "dft", "energy_above_hull_meV_per_atom": 285}, "notes_on_the_results": {"notes": ["Its volume ends 7% smaller than in the measured structure from which it began. The calculation leaves out thermal and zero-point expansion.", "No lower state came from starting with parallel or opposed spins."]}}